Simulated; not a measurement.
{"formula": "AgPdCl2F4", "space_group": "P-1", "property": "plasma frequency and Fermi velocity", "method": {"name": "r²SCAN", "program": "The DFT code and BoltzTraP2 26.3.1", "known_error": "In our tests on 28 metals, its plasma frequencies missed the measured ones by 13% in the median and were mostly too high, most of all in the magnets Fe and FeSn, at 1.7 and 2.6 times the measured."}, "notes": ["BoltzTraP2 interpolated the bands from 2244 irreducible k-points. The sums over the Fermi surface are at 300 K, without spin–orbit coupling. The plasma frequency is Drude's, unscreened. All electrons are taken to have one mean free path λ, which isn't calculated. Correlations that make electrons heavier are left out.", "These are the figures of the magnetic order that is given, and can change much with that order.", "The remaining notes are on the crystal's structure and ground state.", "Without a U, r²SCAN can turn an insulating oxide or halide with moments into a metal.", "r²SCAN can give a metal moments that are too large, or that the real one lacks, and can choose the wrong order."], "caution": "Some of these results are doubtful; see the notes after them.", "structure": {"cell": {"a": 4.936, "b": 5.618, "c": 5.629, "alpha": 69.83, "beta": 64.78, "gamma": 68.21}, "sites": [["Ag", "1a", 0, 0, 0], ["Pd", "1h", 0.5, 0.5, 0.5], ["Cl", "2i", 0.5026, 0.7492, 0.75], ["F", "2i", 0.1825, 0.3553, 0.806], ["F", "2i", 0.1928, 0.7848, 0.3709]], "relaxed_in": "r²SCAN", "starting_structure": "a calculated one, made by putting other elements into a structure from the Materials Project or the Crystallography Open Database and relaxing it with the learned potential PET-OMat"}, "values": {"plasma_frequency_eV": 1.12, "rms_fermi_velocity_1e5_m_per_s": 1.71, "resistivity_times_mean_free_path_1e-16_ohm_m2": 71.3, "lowest_plasma_frequency_eV": 0.75, "highest_plasma_frequency_eV": 1.54, "resistivity_times_mean_free_path_along_best_axis_1e-16_ohm_m2": 42.5, "resistivity_times_mean_free_path_along_worst_axis_1e-16_ohm_m2": 129, "spin_polarisation_of_current_percent": -94}, "ground_state": {"method": "r²SCAN", "program": "dft", "energy_above_hull_meV_per_atom": 34, "magnetic_order": "ferromagnetic", "kind_of_order_is_decided_in_this_method": false}, "notes_on_the_results": {"notes": ["The plasma frequency is 1.54 eV at 7° from [01−1], 0.92 at 8° from [1−1−1] and 0.75 at 4° from a, with a root mean square of 1.12.", "The resistivity times λ is 42.5 × 10⁻¹⁶ Ω m² at 11° from [01−1], 92.5 at 8° from [1−1−1] and 129 at 6° from a, with a harmonic mean of 71.3.", "The mean plasma frequency is 0.19 eV for the majority spin and 1.10 eV for the minority spin, which add in squares. In these sums the two spins have 0.02 and 0.25 states per eV and atom, with root-mean-square velocities of 1.17 and 1.74 × 10⁵ m/s. With one relaxation time, the current's spin polarisation is 94%, in favour of the minority spin.", "In this method it has few carriers, whose number rests on a slight overlap of the bands, so these figures are only rough.", "The remaining notes are on the crystal's structure and ground state.", "The magnetic order is undecided, since the lowest states are too close to rank with confidence."]}, "run_times": {"this_property": ["r²SCAN single point with band energies, 7 runs (8 atoms, 800 k-points, spin-polarised): from 23 s (bands at 282 k-points) to 31 s (bands at 320 k-points) on 16 vCPUs (AMD EPYC), summing to 3.2 min.", "BoltzTraP2, band interpolation and Boltzmann transport, 3 runs (8 atoms, 4 bands): from 4 s (282 irreducible k-points) to 22 s (2,244 irreducible k-points) on 4 vCPUs (AMD EPYC), summing to 31 s.", "Together these used 54 vCPU-minutes."]}}